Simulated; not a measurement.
{"formula": "La2Rh4BiSb3", "space_group": "P-4m2", "property": "electric field gradients and quadrupole couplings", "method": {"name": "r²SCAN", "program": "dft", "known_error": "In our tests on 74 crystals, none a known magnet or with a U, 83 quadrupole couplings lay typically 10% from the measured ones, but small ones can be far off, and in four salts with nearly degenerate d orbitals Fe's Mössbauer splittings were mostly 1.6 to 3 times too large."}, "notes": ["The gradients are for atoms at rest. Vzz is the tensor's principal value of largest size. A coupling is the size of eQVzz/h, for the isotope's tabulated quadrupole moment Q (Stone, IAEA, INDC(NDS)-0833, 2021, and for Bi arXiv:2503.19488). A site's number counts its element's sites in the structure's order. The gradients are calculated with harder PAW data than usual, which can change the gradients at elements other than Bi by about a tenth.", "Spin–orbit coupling is left out, which can move the gradients at and beside Bi and Sb. In our tests it moved some heavy elements' by next to nothing, and Bi's in Bi₂Se₃ by over half.", "The gradients are those of the magnetic state, whose order, uneven filling of the orbitals or slight distortion can give a site a gradient or an asymmetry that the structure's symmetry forbids. Where it makes a site's atoms differ, the largest is given. An NQR line leaves out the hyperfine field of that order, which would split it.", "The remaining notes are on the crystal's structure and ground state.", "The magnetic orders were compared without spin–orbit coupling, which is strong on Rh, and can change which is lowest."], "caution": "The crystal's structure or ground state is in some doubt; see the notes after the results.", "structure": {"cell": {"a": 4.581, "c": 10.605}, "sites": [["La", "2g", 0, 0.5, 0.2417], ["Rh", "1a", 0, 0, 0], ["Rh", "1b", 0.5, 0.5, 0], ["Rh", "2g", 0, 0.5, 0.6297], ["Bi", "1c", 0.5, 0.5, 0.5], ["Sb", "1d", 0, 0, 0.5], ["Sb", "2g", 0, 0.5, 0.8718]], "relaxed_in": "r²SCAN", "starting_structure": "a calculated one from the Alexandria database"}, "values": {"sites": {"La": {"Vzz_1e21_V_per_m2": 3.61, "asymmetry": 0.2, "isotope": "139La", "quadrupole_coupling_size_MHz": 18.0, "highest_NQR_line_MHz": 3.84}, "Rh1": {"Vzz_1e21_V_per_m2": -4.84, "asymmetry": 0.0}, "Rh2": {"Vzz_1e21_V_per_m2": -5.13, "asymmetry": 0.0}, "Rh3": {"Vzz_1e21_V_per_m2": -2.23, "asymmetry": 0.8}, "Bi": {"Vzz_1e21_V_per_m2": -39.3, "asymmetry": 0.0, "Vzz_axis": "along c", "isotope": "209Bi", "quadrupole_coupling_size_MHz": 401, "highest_NQR_line_MHz": 66.9}, "Sb1": {"Vzz_1e21_V_per_m2": -13.1, "asymmetry": 0.0, "isotope": "121Sb", "quadrupole_coupling_size_MHz": 172, "highest_NQR_line_MHz": 51.5}, "Sb2": {"Vzz_1e21_V_per_m2": -3.53, "asymmetry": 0.17, "isotope": "121Sb", "quadrupole_coupling_size_MHz": 46.4, "highest_NQR_line_MHz": 13.8}}}, "ground_state": {"method": "r²SCAN", "program": "dft", "energy_above_hull_meV_per_atom": 16, "magnetic_order": "ferromagnetic", "kind_of_order_is_decided_in_this_method": false}, "notes_on_the_results": {"notes": ["By Löwdin's projections, Bi's p orbital along the axis of Vzz holds 1.21 electrons, and the two across it 1.01 each on average. These counts move charge from anions to cations, so they compare only between sites with like neighbours, and to about 0.03 electron. In our tests such counts followed large changes of a gradient, but not always those of about 10%.", "At La, Rh1, Rh2, Rh3, Sb1 and Sb2, a coarser mesh of k-points may change the gradient by up to a quarter, or by 0.04 × 10²¹ V/m² where it is small.", "The remaining notes are on the crystal's structure and ground state.", "The magnetic order is undecided, since the lowest states are too close to rank with confidence. DFT often gives a metal weak moments that the real one lacks, so this one's may not be real."]}, "run_times": {"this_property": ["r²SCAN single point with electric field gradients, 2 runs (10 atoms, spin-polarised, 800 eV cutoff): 1.9 min (784 k-points) and 5.1 min (1,800 k-points) on 16 vCPUs (AMD EPYC).", "r²SCAN single point (10 atoms, 512 k-points, spin-polarised): 46 s on 16 vCPUs (AMD EPYC).", "Together these used 2.1 vCPU-hours."]}}